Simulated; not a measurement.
{"step": "MoH((CH3)3CN)2Cl* + H* → Mo((CH3)3CN)2Cl* + H2*", "face": "Mo(110)", "about": "Part of a network of reactions for the thermal atomic layer deposition of Mo on itself. The slab was cut from the crystal at rev-vdW-DF2's lattice (a = 3.149 Å), and is 6.7 Å thick, with its lowest 50% of atoms held. In rev-vdW-DF2's tests of this slab with Cl, CO and an adatom, a finer k-mesh than the energies' moved an energy of adsorption by up to 0.03 eV (1.5%), a wider cell (where the site was the same) by 0.02 eV (0.8%), and more held layers by 0.02 eV (0.9%), where the percentages are of those energies' mean size. ", "method": "Plane-wave PAW DFT in our DFT code. rev-vdW-DF2 made the structures and vibrations, from starts that learned potentials proposed, and r²SCAN+rVV10, optB88-vdW and RPBE are single points on those structures. optB88-vdW is close kin to rev-vdW-DF2, so their agreement shows little, and RPBE has no dispersion, so it binds large fragments too weakly. A star marks what is adsorbed. Each fragment is alone in its cell on a clean face, where a film that grows is crowded and rough. Energies are electronic, with no zero-point energy unless they say so. The slab is Mo100, with its lowest 50 atoms held, in a cell of 1.75 nm² by 25 Å, with a dipole correction. Its k-mesh is 2×2 shifted for structures and 3×3 for energies, which are extrapolated from a Gaussian smearing of 0.2 eV. Each energy had a search for lower electronic states. rev-vdW-DF2's also tested for a magnet, and the other methods have spin only where it found one. Wavenumbers are with the slab held still, so by the reduced mass the stretch of a bond to one of its atoms is too low, by up to about half where that atom is much the lighter. Reactants and products are each at their lowest found, and apart, from runs that aren't among those timed here. For a metal complex that any cycle doses, a whole silane, H2, O2, O3 and N2O, that is only among the forms in which it lands from the gas. Atoms count as bonded within 1.22 times the sum of their covalent radii plus 0.1 Å, and hollows of different stacking aren't told apart.", "search": "The learned potential PET-MAD began 36 scans and 80 guesses with the bonds half made, and refined the lowest. Another learned potential climbed from 32 copies of the lowest tops. DFT tried 2 of the lowest paths, and a lower one may exist. Moves between sites and conformers are taken to be faster than the step. One calculator jumped between all these structures, which is the likely cause of any warning on its trajectory's energy.", "known_errors": ["Against 15 barriers of small molecules on Ru, Rh, Ir and NiAl, derived from measurements (three are those of functionals that match molecular beams, one of them RPBE), the mean absolute error was 0.41 eV (46% of the mean size) in rev-vdW-DF2, 0.50 (55%) in r²SCAN+rVV10, 0.35 (39%) in optB88-vdW and 0.16 (18%) in RPBE. On average rev-vdW-DF2 put the 7 from the gas 0.56 eV (77%) too low, the 5 splittings on the surface 0.29 eV (31%) too low and the 3 recombinations 0.28 eV (22%) too high. In rev-vdW-DF2, 29 differences between them of over 0.2 eV (0.87 on average) were 58% off, and 86% had the right sign. So rev-vdW-DF2 missed our pass mark (0.2 eV and 25%, with differences under 50% off and 85% right in sign). RPBE met it. Trends between faces are barely tested. No measured case had a halogen, a precursor or a large ligand, or was on Mo or a silicide.", "In all 26 whole reactions that were checked against tabulated enthalpies (of metal halides, carbonyls and RuO₄), all four methods put the way from the gaseous precursor to the film too far uphill, by a mean 1.6 to 1.9 eV a molecule (47% to 57% of the mean size). Their spread doesn't show this error, and how it's shared among the steps is unknown.", "A random 162 steps were searched again on PET-MAD alone, about three times as hard and from another seed. In rev-vdW-DF2 its top was over 0.1 eV lower (about 14% of a typical barrier) in 24, and that much higher in 11. Only 10 of the lower ones were converged saddles that lead to the products, and those were at most 0.5 eV lower.", "As a test of the program alone, VASP made r²SCAN+rVV10 single points on the same structures for 1099 steps of smaller fragments without spin. Its barriers differed from our DFT code's by a mean 0.004 eV (0.6% of their mean size), and by at most 0.03."], "outcome": "On the lowest proposed path DFT couldn't converge this step's saddle, so the barrier is only an estimate, which may be too high or too low. The top is no stationary point: DFT relaxed it with its reacting coordinates held where PET-MAD's path was highest, and with springs on any other bond within the adsorbate that was about to part. ", "reaction_energy_eV": {"rev-vdW-DF2": 1.37, "r²SCAN+rVV10": 1.56, "optB88-vdW": 1.32, "RPBE": 1.05, "range": "0.51 eV, 38% of their mean size (0.24 eV without RPBE)", "signs": "agree"}, "in_rev-vdW-DF2": {"apart": {"MoH((CH3)3CN)2Cl*": "Mo to 4 Mo; N to 3 Mo (×2); Cl to 1 Mo; H to 2 Mo", "H*": "H to 3 Mo", "Mo((CH3)3CN)2Cl*": "Mo to 4 Mo; N to 1 Mo; N to 2 Mo; Cl to 2 Mo", "H2*": "H to 1 Mo (×2)"}, "at_the_top": {"bonds_to_the_slab_Å": {"Mo1–Mo(s)": [2.42, 2.43, 2.74, 2.75], "N15–Mo(s)": [2.18, 2.22, 2.3], "N29–Mo(s)": [2.15, 2.25, 2.27], "Cl30–Mo(s)": [2.51, 2.67], "H31–Mo(s)": [1.8], "H32–Mo(s)": [1.82]}, "own_bonds_Å": {"C2–C6": 1.53, "C6–C7": 1.53, "C6–C11": 1.53, "Mo1–N15": 2.22, "C6–N15": 1.51, "C16–C20": 1.54, "C20–C21": 1.53, "C20–C25": 1.53, "Mo1–N29": 2.25, "C20–N29": 1.52, "Mo1–Cl30": 2.85}, "bader_charge_e": -2.37, "bader_charges_e": {"Mo1": 0.6, "C2": 0.02, "C6": 0.32, "C7": 0.0, "C11": -0.01, "N15": -1.23, "C16": -0.03, "C20": 0.32, "C21": -0.0, "C25": -0.02, "N29": -1.23, "Cl30": -0.61}, "work_function_eV": {"clean": 4.84, "with_it": 3.86}, "d_band_centre_of_the_bonded_atoms_when_clean_eV": -0.2, "largest_move_of_a_slab_atom_Å": 0.25, "wavenumbers_cm-1": "820i 237i 43 49 67 73 87 99 109 122 132 150 179 189 209 215 223 228 230 238 249 265 286 307 335 347 354 362 373 377 393 449 462 474 478 484 538 544 746 752 843 851 878 886 894 897 915 924 987 992 993 1001 1125 1132 1190 1194 1197 1203 1305 1318 1325 1340 1358 1364 1382 1395 1409 1411 1416 1422 1430 1435 1437 1444 1448 1456 1562 1668 2720 2809 2814 2887 2890 2907 2921 2941 2959 2966 2969 2975 2985 2989 2993 3002 3012 3021"}}, "notes": ["Whatever has over nine atoms other than H is in a wider cell than the rest. Each energy is taken against its own cell's clean slab.", "Past the top further bonds part, to give Mo((CH3)3CN)2* + H2* + Cl*, so the path doesn't end at the equation's products, and any backward rate follows only from detailed balance."], "doubts": ["Some of these results are doubtful; see the notes after them."], "notes_on_the_results": {"doubts": ["MoH((CH3)3CN)2Cl* has a ligand that touches its Mo only by another atom than the usual N, which is 3.47 Å away."]}, "run_times": ["a search for a fragment's poses with the learned potential PET-MAD (131 atoms): 1,771 s on 16 vCPUs (Intel Xeon).", "a search for a step's saddles with the learned potential PET-MAD (132 atoms): 4,654 s on 16 vCPUs (Intel Xeon).", "rev-vdW-DF2 search for a saddle and its ends in our DFT code, with the learned potential PET-MAD choosing the steps (132 atoms): 7,368 s on 16 vCPUs (Intel Xeon).", "rev-vdW-DF2 relaxation of a slab in our DFT code (100 atoms): 112 s on 16 vCPUs (AMD EPYC).", "rev-vdW-DF2 single point on a slab in our DFT code, with a search for lower electronic states, 3 runs (100 to 132 atoms): 64 to 1,179 s each on 16 vCPUs (AMD EPYC, Intel Xeon).", "r²SCAN+rVV10 single point on a slab in our DFT code, with a search for lower electronic states, 2 runs (100 to 132 atoms): 253 to 805 s each on 16 vCPUs (AMD EPYC, Intel Xeon).", "optB88-vdW single point on a slab in our DFT code, with a search for lower electronic states, 2 runs (100 to 132 atoms): 78 to 240 s each on 16 vCPUs (AMD EPYC, Intel Xeon).", "RPBE single point on a slab in our DFT code, with a search for lower electronic states, 2 runs (100 to 132 atoms): 63 to 232 s each on 16 vCPUs (AMD EPYC, Intel Xeon).", "searches for saddles and their ends with a learned potential, and not DFT (132 atoms): 52 s on one shared H100.", "rev-vdW-DF2 force constants of an adsorbate by finite differences in our DFT code, 6 runs (132 atoms): 1,495 to 4,514 s each on 16 vCPUs (Intel Xeon)."]}